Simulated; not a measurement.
{"material": "amorphous Sc₀.₆B₀.₄O₁.₅ on GaN", "family": "amorphous insulators on GaN and silicon carbide", "design": {"channel": "GaN", "host": "Sc", "guest": "B", "share": 0.4, "nitrogen": 0}, "what": "one cell of amorphous Sc₀.₆B₀.₄O₁.₅", "formula": "Sc28B18O69", "method": "Quenched from the melt with the learned potential PET-MAD, which also gave the vibrations, and relaxed with its cell in r²SCAN (our DFT code). The gap with vibrations is from one snapshot, so its difference from the gap at rest is noisy. A gap is at Γ. It passes over one filled level for every 20 anions, and up to as many empty ones that are spread over fewer than ten atoms. The optical permittivity is from r²SCAN in VASP.", "check_against_measurements": {"summary": "Barriers for holes were compared with 18 photoemission values from three groups, mostly of simple oxides on GaN. A change of insulator within one group's values was 0.63 eV off, against 1.03 eV for predicting no change, but among the metal oxides alone it was hardly better than predicting no change. Barriers for electrons failed the same check (1.6 eV off, no better than no change), and oxynitrides, the interface's own dipole and the other properties are unchecked.", "properties": {"barrier for holes": {"bar": "missed, with an error in a change of 0.63 eV, where 0.5 was allowed and predicting no change gives 1.03", "least_change_taken_as_resolved": "0.65 eV"}}, "failed": {"barrier for electrons": "an error in a change of 1.63 eV, against a bar of 0.50 and 1.60 for predicting no change"}}, "known_limit": "Against 12 measured cases on GaN and SiC, ten of this method's conduction edges were within about 0.8 eV, as often high as low. MgO's was about 3 eV too low, and that of an oxide of Al and Ti 1.5 eV too high. So a change in the barrier for electrons between insulators was no better than predicting none.", "caveats": ["By our own rule, a cell is partly crystallised if its cations' strongest Bragg peak is over half a perfect crystal's. Glassy ones have 0.15 to 0.4 of it, and some lie between.", "The hybrid's gaps of these glasses can miss those of real films by about 2 eV either way. Silica's is 9.9 eV against a measured 8.9 (Afanas'ev and Stesmans, 2000), and MgO's barriers on GaN are 2.3 eV for holes and 0.1 for electrons, against a measured 1.2 and 2.8 (Supardan and colleagues, 2019)."], "quench_ps": 14.1, "partly_crystallised": false, "density_g_cm3": 2.755, "optical_permittivity_zz": 3.117, "gap_ev": {"r2scan": 4.801, "hse06": 6.045, "dielectric_dependent_pbe0": 7.42, "dielectric_dependent_pbe0_with_vibrations": 7.039}, "cations": {"B": {"anions_around": 3.0, "median_bond_angstrom": 1.376}, "Sc": {"anions_around": 5.821, "median_bond_angstrom": 2.108}}, "largest_force_left_ev_angstrom": 0.048, "structure_from_learned_potential": {"lattice_angstrom": [[11.735, 0.0, 0.0], [0.0, 11.735, 0.0], [0.0, 0.0, 11.735]], "sites_fractional": [["O", 0.0795, 0.7534, 0.8174], ["B", 0.8152, 0.3224, 0.0445], ["O", 0.887, 0.2272, 0.0454], ["O", 0.3373, 0.9837, 0.0071], ["Sc", 0.0406, 0.1904, 0.978], ["O", 0.6609, 0.1503, 0.9718], ["Sc", 0.946, 0.6352, 0.1126], ["Sc", 0.173, 0.3802, 0.834], ["Sc", 0.7699, 0.769, 0.9813], ["O", 0.7815, 0.3696, 0.1421], ["O", 0.596, 0.0149, 0.1423], ["B", 0.6791, 0.4374, 0.6703], ["O", 0.4809, 0.947, 0.8764], ["Sc", 0.7944, 0.0668, 0.0449], ["O", 0.1179, 0.5265, 0.9193], ["Sc", 0.6814, 0.5189, 0.9305], ["B", 0.9886, 0.6981, 0.7684], ["Sc", 0.489, 0.77, 0.7873], ["O", 0.3166, 0.6113, 0.0182], ["Sc", 0.996, 0.6989, 0.3557], ["O", 0.5386, 0.0469, 0.5334], ["O", 0.2516, 0.3632, 0.4519], ["O", 0.9252, 0.1923, 0.6446], ["O", 0.0921, 0.6041, 0.4884], ["O", 0.0469, 0.7561, 0.2109], ["Sc", 0.1031, 0.2384, 0.4222], ["O", 0.0997, 0.0246, 0.7578], ["O", 0.0476, 0.0407, 0.2272], ["Sc", 0.8436, 0.8609, 0.5159], ["O", 0.756, 0.708, 0.5528], ["O", 0.7567, 0.9347, 0.9274], ["Sc", 0.4782, 0.0133, 0.695], ["O", 0.3749, 0.1361, 0.6842], ["O", 0.1894, 0.093, 0.0925], ["O", 0.1503, 0.9104, 0.0027], ["O", 0.4928, 0.5078, 0.9896], ["O", 0.9968, 0.7716, 0.5248], ["B", 0.5126, 0.5557, 0.6243], ["Sc", 0.855, 0.2891, 0.5105], ["O", 0.2385, 0.2143, 0.8779], ["O", 0.5999, 0.0439, 0.3403], ["Sc", 0.8941, 0.0718, 0.3142], ["Sc", 0.6827, 0.5819, 0.4614], ["O", 0.7278, 0.7801, 0.17], ["B", 0.2222, 0.9934, 0.0348], ["B", 0.8065, 0.8368, 0.2366], ["Sc", 0.2144, 0.1567, 0.7005], ["O", 0.1739, 0.1935, 0.2717], ["O", 0.1894, 0.325, 0.6773], ["O", 0.7041, 0.3247, 0.6639], ["O", 0.9114, 0.5809, 0.2757], ["B", 0.3766, 0.9112, 0.9213], ["O", 0.8422, 0.7992, 0.342], ["O", 0.5663, 0.7122, 0.4113], ["Sc", 0.5174, 0.0721, 0.0082], ["B", 0.0921, 0.4618, 0.0166], ["O", 0.9319, 0.9964, 0.4596], ["O", 0.7831, 0.4332, 0.4533], ["O", 0.5528, 0.659, 0.6522], ["O", 0.6977, 0.9394, 0.484], ["B", 0.4244, 0.5942, 0.0496], ["B", 0.3392, 0.2551, 0.9216], ["O", 0.7068, 0.1551, 0.4855], ["B", 0.1396, 0.1104, 0.2044], ["Sc", 0.0164, 0.9179, 0.8582], ["O", 0.751, 0.1159, 0.2201], ["O", 0.3807, 0.6283, 0.7937], ["O", 0.9338, 0.2246, 0.3726], ["O", 0.4841, 0.6522, 0.1284], ["Sc", 0.7463, 0.9931, 0.7695], ["O", 0.0192, 0.3657, 0.5124], ["Sc", 0.5756, 0.8242, 0.5432], ["O", 0.4014, 0.5205, 0.6237], ["Sc", 0.7292, 0.6939, 0.7225], ["B", 0.4663, 0.4198, 0.9144], ["O", 0.8887, 0.9351, 0.692], ["Sc", 0.0161, 0.8966, 0.1189], ["O", 0.6488, 0.856, 0.7103], ["O", 0.1119, 0.3471, 0.0035], ["O", 0.8556, 0.9332, 0.1897], ["Sc", 0.005, 0.0418, 0.6069], ["O", 0.6733, 0.552, 0.2946], ["B", 0.3529, 0.33, 0.4726], ["B", 0.3339, 0.5624, 0.7118], ["O", 0.5575, 0.3815, 0.8558], ["B", 0.0358, 0.6704, 0.5662], ["O", 0.1402, 0.1259, 0.5415], ["B", 0.9227, 0.2038, 0.762], ["O", 0.7931, 0.6005, 0.026], ["O", 0.9365, 0.7867, 0.0151], ["O", 0.0092, 0.2555, 0.8211], ["O", 0.3548, 0.3766, 0.8988], ["Sc", 0.2295, 0.6634, 0.8853], ["O", 0.9661, 0.0283, 0.9868], ["O", 0.7751, 0.3652, 0.9411], ["Sc", 0.5959, 0.6899, 0.2439], ["O", 0.2219, 0.5377, 0.7222], ["O", 0.4528, 0.2974, 0.4896], ["O", 0.6171, 0.1191, 0.7351], ["O", 0.4201, 0.2042, 0.9803], ["Sc", 0.5798, 0.2086, 0.5821], ["O", 0.3333, 0.8148, 0.882], ["O", 0.8321, 0.1531, 0.8165], ["B", 0.6481, 0.0606, 0.2371], ["O", 0.4373, 0.8544, 0.6472], ["O", 0.0476, 0.5073, 0.1094], ["B", 0.6401, 0.0468, 0.4565], ["O", 0.8791, 0.7148, 0.8032], ["O", 0.5942, 0.4755, 0.5877], ["O", 0.0105, 0.6276, 0.6729], ["Sc", 0.8086, 0.45, 0.2825], ["O", 0.6403, 0.6916, 0.877], ["Sc", 0.6833, 0.2505, 0.8406], ["Sc", 0.1426, 0.4528, 0.5719], ["O", 0.7224, 0.5139, 0.7445]]}, "structure_after_r2scan": {"lattice_angstrom": [[11.922, -0.071, -0.425], [-0.071, 11.416, 0.44], [-0.425, 0.44, 11.357]], "sites_fractional": [["O", 0.0737, 0.7526, 0.8301], ["B", 0.7911, 0.3075, 0.0611], ["O", 0.8622, 0.2108, 0.0893], ["O", 0.3546, 0.9433, 0.0275], ["Sc", 0.0055, 0.19, 0.0073], ["O", 0.6529, 0.1203, 0.9775], ["Sc", 0.9915, 0.6308, 0.1284], ["Sc", 0.1498, 0.3677, 0.8378], ["Sc", 0.7928, 0.7472, 0.9758], ["O", 0.7424, 0.3682, 0.1426], ["O", 0.5619, 0.953, 0.1831], ["B", 0.6421, 0.4321, 0.6262], ["O", 0.4788, 0.9237, 0.8848], ["Sc", 0.7907, 0.0293, 0.0336], ["O", 0.116, 0.5128, 0.9347], ["Sc", 0.6767, 0.492, 0.9898], ["B", 0.9827, 0.6916, 0.785], ["Sc", 0.5027, 0.75, 0.7959], ["O", 0.3156, 0.6014, 0.0372], ["Sc", 0.0063, 0.7142, 0.3711], ["O", 0.5303, 0.0185, 0.5284], ["O", 0.2586, 0.3868, 0.4246], ["O", 0.9169, 0.223, 0.638], ["O", 0.107, 0.6329, 0.5173], ["O", 0.0753, 0.7676, 0.2284], ["Sc", 0.1064, 0.2742, 0.3846], ["O", 0.1146, 0.0374, 0.7339], ["O", 0.0628, 0.0921, 0.174], ["Sc", 0.8418, 0.8733, 0.5066], ["O", 0.7396, 0.7304, 0.5473], ["O", 0.7559, 0.9147, 0.9171], ["Sc", 0.4661, 0.0021, 0.698], ["O", 0.3818, 0.1454, 0.6473], ["O", 0.256, 0.0528, 0.1499], ["O", 0.1574, 0.9403, 0.0011], ["O", 0.4919, 0.5024, 0.0275], ["O", 0.9888, 0.7832, 0.5418], ["B", 0.4903, 0.558, 0.6037], ["Sc", 0.8902, 0.3413, 0.4887], ["O", 0.2444, 0.2124, 0.8664], ["O", 0.6441, 0.9666, 0.3767], ["Sc", 0.8831, 0.1086, 0.2841], ["Sc", 0.6736, 0.6008, 0.4481], ["O", 0.741, 0.8164, 0.1498], ["B", 0.2507, 0.9805, 0.0587], ["B", 0.8239, 0.8514, 0.2282], ["Sc", 0.2235, 0.1673, 0.6805], ["O", 0.2064, 0.1997, 0.2764], ["O", 0.1794, 0.3355, 0.6747], ["O", 0.6253, 0.3201, 0.6637], ["O", 0.9382, 0.5871, 0.2874], ["B", 0.376, 0.8853, 0.9276], ["O", 0.8485, 0.8024, 0.3401], ["O", 0.5523, 0.7296, 0.4014], ["Sc", 0.5139, 0.0424, 0.0235], ["B", 0.1052, 0.4399, 0.0386], ["O", 0.9202, 0.0197, 0.4385], ["O", 0.7786, 0.4579, 0.4253], ["O", 0.5465, 0.6451, 0.654], ["O", 0.7205, 0.97, 0.566], ["B", 0.4275, 0.602, 0.0576], ["B", 0.3436, 0.2477, 0.9199], ["O", 0.6691, 0.1608, 0.468], ["B", 0.1765, 0.1183, 0.2032], ["Sc", 0.0311, 0.9311, 0.842], ["O", 0.7216, 0.0778, 0.2168], ["O", 0.3936, 0.6069, 0.8124], ["O", 0.9354, 0.2565, 0.3516], ["O", 0.4905, 0.6924, 0.0977], ["Sc", 0.7447, 0.9867, 0.7469], ["O", 0.0431, 0.4054, 0.4803], ["Sc", 0.5734, 0.8332, 0.5431], ["O", 0.3775, 0.5316, 0.6176], ["Sc", 0.7273, 0.666, 0.7193], ["B", 0.4649, 0.4175, 0.9459], ["O", 0.9086, 0.9499, 0.7019], ["Sc", 0.0349, 0.9088, 0.117], ["O", 0.6466, 0.8285, 0.7264], ["O", 0.1193, 0.3221, 0.022], ["O", 0.8883, 0.949, 0.1904], ["Sc", 0.9971, 0.0725, 0.5924], ["O", 0.6712, 0.608, 0.2709], ["B", 0.3512, 0.3344, 0.4165], ["B", 0.3337, 0.5609, 0.7231], ["O", 0.5565, 0.3819, 0.8953], ["B", 0.0365, 0.681, 0.5899], ["O", 0.1273, 0.1597, 0.5218], ["B", 0.9063, 0.2205, 0.7597], ["O", 0.8195, 0.5848, 0.0726], ["O", 0.954, 0.7856, 0.0262], ["O", 0.9913, 0.2663, 0.8321], ["O", 0.3573, 0.3715, 0.9242], ["Sc", 0.2299, 0.6492, 0.888], ["O", 0.9561, 0.0289, 0.9678], ["O", 0.77, 0.3499, 0.9447], ["Sc", 0.5838, 0.7565, 0.2281], ["O", 0.2218, 0.5429, 0.7337], ["O", 0.4446, 0.2875, 0.418], ["O", 0.6044, 0.0996, 0.7342], ["O", 0.4259, 0.1769, 0.9654], ["Sc", 0.5421, 0.199, 0.5577], ["O", 0.3163, 0.8054, 0.874], ["O", 0.8138, 0.1652, 0.8042], ["B", 0.6408, 0.0047, 0.2585], ["O", 0.4373, 0.8392, 0.6519], ["O", 0.0751, 0.4803, 0.1382], ["B", 0.6472, 0.0401, 0.481], ["O", 0.8755, 0.6972, 0.8187], ["O", 0.5523, 0.4829, 0.5417], ["O", 0.0019, 0.623, 0.6912], ["Sc", 0.7937, 0.5017, 0.2488], ["O", 0.6605, 0.6447, 0.8872], ["Sc", 0.6593, 0.2384, 0.838], ["Sc", 0.1785, 0.4708, 0.5589], ["O", 0.7273, 0.5025, 0.6564]]}, "run_times": ["r²SCAN and HSE06 on the channel's crystal in our DFT code (4 atoms): 11 s on 16 vCPUs (Intel Xeon).", "melt, quench and vibrations of the glass with PET-MAD, 6 runs (115 atoms): 1,455 to 3,035 s each on 4 vCPUs (AMD EPYC, Intel Xeon).", "r²SCAN relaxation of the glass in our DFT code, 6 runs (115 atoms): 181 to 1,124 s each on 16 vCPUs (AMD EPYC, Intel Xeon).", "levels of the glass in our DFT code, once with HSE06 and twice with dielectric-dependent PBE0, 6 runs (115 atoms): 339 to 747 s each on 16 vCPUs (AMD EPYC, Intel Xeon).", "melt and quench of the insulator on the channel with PET-MAD, 10 runs (302 atoms): 718 to 1,752 s each on 16 vCPUs (AMD EPYC, Intel Xeon).", "r²SCAN relaxation of the stack in our DFT code, 10 runs (392 atoms): 630 to 1,550 s each on 16 vCPUs (Intel Xeon)."]}